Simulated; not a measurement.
{"formula": "AgZn3(CO3)4", "space_group": "C2", "property": "band gap", "method": {"name": "HSE06, without phonons or spin–orbit coupling", "program": "dft", "known_error": "We have no test on such magnets, and in our tests on 44 magnetic insulators of 3d metals HSE06 missed the measured gap by 0.7 eV on average."}, "notes": ["Whether the gap is direct is judged in the zone of the magnetic cell, which is twice as large as the crystal's primitive cell and folds its bands.", "The remaining notes are on the crystal's structure and ground state.", "r²SCAN can choose the wrong magnetic order, or give one to a crystal that really has none."], "caution": "The crystal's structure or ground state is in some doubt; see the notes after the results.", "values": {"band_gap_eV": 1.28, "gap_type": "direct", "least_direct_gap_eV": 1.28, "sizes_of_the_largest_moments_within_atomic_spheres_μB": {"Ag": 0.49}}, "structure": {"cell": {"a": 7.544, "b": 9.538, "c": 6.074, "beta": 111.56}, "sites": [["Ag", "2a", 0, 0, 0], ["Zn", "2a", 0, 0.4287, 0], ["Zn", "4c", 0.2295, 0.737, 0.5351], ["C", "2b", 0, 0.0052, 0.5], ["C", "2b", 0, 0.4671, 0.5], ["C", "4c", 0.2295, 0.6998, 0.0417], ["O", "2b", 0, 0.6017, 0.5], ["O", "2b", 0, 0.8721, 0.5], ["O", "4c", 0.0673, 0.3997, 0.3649], ["O", "4c", 0.0803, 0.0729, 0.3785], ["O", "4c", 0.1774, 0.766, 0.1881], ["O", "4c", 0.2035, 0.265, 0.0952], ["O", "4c", 0.2189, 0.5636, 0.0276]], "relaxed_in": "r²SCAN", "starting_structure": "a calculated one from the Alexandria database"}, "ground_state": {"method": "r²SCAN", "program": "dft", "energy_above_hull_meV_per_atom": 35, "band_gap_eV": 0.31, "magnetic_order": "antiferromagnetic", "kind_of_order_is_decided_in_this_method": false}, "notes_on_the_results": {"notes": ["The remaining notes are on the crystal's structure and ground state.", "The crystal's relaxation began in space group R32 with 20 atoms in the primitive cell, and didn't keep that symmetry.", "The magnetic order is undecided, since the states that were compared may fill their orbitals differently.", "Against the structure on which the magnetic orders were first compared, the lowest one's relaxation shifts atoms by up to 0.25 Å."]}, "run_times": {"this_property": ["HSE06 single point with band energies (40 atoms, 18 k-points, bands at 7 k-points, spin-polarised): 4.5 min on 16 vCPUs (AMD EPYC)."]}}